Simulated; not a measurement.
{"formula": "NaIn(PO4)F", "space_group": "C2/c", "property": "electric field gradients and quadrupole couplings", "method": {"name": "r²SCAN", "program": "dft", "known_error": "In our tests on 74 crystals, 83 quadrupole couplings of various elements lay typically 10% from the measured ones, and within 25% four times in five, though small ones can be far off."}, "notes": ["The gradients are for atoms at rest. Vzz is the tensor's principal value of largest size. A coupling is the size of eQVzz/h, for the isotope's tabulated quadrupole moment Q (Stone, IAEA, INDC(NDS)-0833, 2021). A site's number counts its element's sites in the structure's order.", "Spin–orbit coupling is left out, which can move the gradients at and beside In. In our tests it moved some heavy elements' by next to nothing, and Bi's in Bi₂Se₃ by over half.", "The remaining notes are on the crystal's structure and ground state.", "The gap in r²SCAN is typically 20 to 30% too narrow, by our tests."], "values": {"sites": {"Na": {"Vzz_1e21_V_per_m2": 1.87, "asymmetry": 0.71, "isotope": "23Na", "quadrupole_coupling_size_MHz": 4.7, "highest_NQR_line_MHz": 2.54}, "In": {"Vzz_1e21_V_per_m2": 7.81, "asymmetry": 0.36, "Vzz_axis": "at 27° to its shortest bond (to F)", "isotope": "115In", "quadrupole_coupling_size_MHz": 146, "highest_NQR_line_MHz": 24.0}, "P": {"Vzz_1e21_V_per_m2": -0.57, "asymmetry": 0.35}, "O1": {"Vzz_1e21_V_per_m2": 10.2, "asymmetry": 0.3, "isotope": "17O", "quadrupole_coupling_size_MHz": 6.3, "highest_NQR_line_MHz": 1.86}, "O2": {"Vzz_1e21_V_per_m2": 10.8, "asymmetry": 0.24, "isotope": "17O", "quadrupole_coupling_size_MHz": 6.69, "highest_NQR_line_MHz": 1.98}, "F": {"Vzz_1e21_V_per_m2": 9.24, "asymmetry": 0.54}}}, "structure": {"cell": {"a": 6.716, "b": 8.675, "c": 7.629, "beta": 115.12}, "sites": [["Na", "4e", 0, 0.3464, 0.25], ["In", "4a", 0, 0, 0], ["P", "4e", 0, 0.6857, 0.25], ["O", "8f", 0.1127, 0.2124, 0.6515], ["O", "8f", 0.1699, 0.4213, 0.9015], ["F", "4e", 0, 0.098, 0.25]], "relaxed_in": "r²SCAN", "starting_structure": "a calculated one from the Open Quantum Materials Database"}, "ground_state": {"method": "r²SCAN", "program": "dft", "energy_above_hull_meV_per_atom": 0, "magnetic_order": "none"}, "notes_on_the_results": {"notes": ["By Löwdin's projections, In's p orbital along the axis of Vzz holds 0.32 electrons, and the two across it 0.38 each on average. These counts move charge from anions to cations, so they compare only between sites with like neighbours, and to about 0.03 electron. In our tests an imbalance of under 0.2 electron followed the gradient poorly."]}, "run_times": {"this_property": ["r²SCAN single point with electric field gradients (16 atoms, 189 k-points): 7 s on 16 vCPUs (Intel Xeon).", "r²SCAN single point (16 atoms, 189 k-points): 6 s on 16 vCPUs (Intel Xeon).", "Together these used 3.5 vCPU-minutes."]}}